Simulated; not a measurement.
{"formula": "NpAl3", "space_group": "Pm-3m", "property": "orbital make-up of the electronic states", "method": {"name": "r²SCAN, with Löwdin's projections of the states", "program": "our DFT code", "known_error": "In our tests on 61 crystals, our DFT code and VASP agreed within 0.05 eV on a centre and 1 point on a share nine times in ten, but another choice of orbitals often changes a share by 10 to 60% of itself, and typically moves a centre by 0.1 eV, or by 0.3 for an early metal's d and 0.7 for a metal's p."}, "notes": ["Our DFT code projects the states on free atoms' orbitals, made orthogonal by Löwdin's method, and our own script averages over energy, so counts and shares are approximate.", "A shell's centre is the mean energy of the middle 80% of its filled states, over all its element's atoms, and its marks are the means around their 10% and 90% points. Its count includes its share of the bonds, so a formally empty shell has one too.", "Energies are from the Fermi level, and states are counted down to −12 eV, or −17 for Np 6d and Al 3p. A shell may have gaps between its marks, so its centre is a mean and needn't be a level. Weight in a distant band can pull a mark far out, and the centre too.", "In reality the 5f states of Np are much changed by spin–orbit coupling and by correlation, which are left out, so their figures are only a rough guide.", "Densities of states are of both spins, and are converged to about 5%, except beside narrow peaks and in dips. Those at the Fermi level are averaged over about 0.1 eV, so beside a steep edge they take in its tail.", "The rest of the states lies in shells that aren't named, such as most elements' outer s, or in no orbital, as between the atoms. Most metals' empty p shells aren't projected on, so their neighbours' counts and shares take in part of that weight.", "The d shell of Np is wide enough to take in part of the neighbours' states, so its weight in the filled states and at the Fermi level can be too high.", "The remaining notes are on the crystal's structure and ground state.", "A real form can lie above another if it is made at high pressure or temperature. DFT can also misrank two forms, as r²SCAN puts rutile above anatase, and hcp Co above bcc.", "A partly filled 5f shell has several states in r²SCAN, and a calculation can end in one that is up to 0.1 eV per atom above the lowest, with another gap and another ranking of the magnetic orders. In our tests, r²SCAN's volumes for metals with moments on uranium, plutonium or americium ran from 6% too small to 15% too large.", "The ground state's moments on neptunium are the spins alone, without the orbital moments that spin–orbit coupling brings. The real moments on neptunium, and their order, may be quite different, and in many such metals they vanish.", "DFT can miss strong correlation in the 5f bands of neptunium, so the real states at the Fermi level may be quite different.", "r²SCAN can give a metal moments that are too large, or that the real one lacks, and can choose the wrong order."], "caution": "The crystal's structure or ground state is in some doubt; see the notes after the results.", "structure": {"cell": {"a": 4.267}, "sites": [["Np", "1a", 0, 0, 0], ["Al", "3c", 0, 0.5, 0.5]], "relaxed_in": "r²SCAN", "starting_structure": "a calculated one from the Materials Project"}, "values": {"filled_shells": {"Np 6d": {"electrons_per_atom": 3.4, "centre_eV": -2.6, "lower_mark_eV": -5.7, "upper_mark_eV": -0.7}, "Np 5f": {"electrons_per_atom": 4.0, "centre_eV": -1.08, "lower_mark_eV": -1.8, "upper_mark_eV": -0.5}, "Al 3p": {"electrons_per_atom": 1.8, "centre_eV": -2.84, "lower_mark_eV": -6.7, "upper_mark_eV": -0.8}}, "states_at_the_fermi_level_per_eV_per_atom": 0.48, "mean_states_per_eV_per_atom_in_ranges_from_the_fermi_level": {"−1.5 to 0 eV": 1.0, "−0.3 to 0 eV": 0.4, "0 to 0.3 eV": 0.53, "0 to 1.5 eV": 0.87}, "shares_at_the_fermi_level_percent": {"Np 5f": 43, "Al 3p": 27, "Np 6d": 23, "the rest": 7}, "states_at_the_fermi_level_per_eV_per_atom_of_its_element": {"Np 6d": 0.44, "Np 5f": 0.82, "Al 3p": 0.17}}, "ground_state": {"method": "r²SCAN", "program": "our DFT code", "energy_above_hull_meV_per_atom": 30, "magnetic_order": "antiferromagnetic"}, "notes_on_the_results": {"notes": ["Within 1.5 eV of the Fermi level the density of states, per eV and atom and averaged over about 0.1 eV, is highest (1.98) at −0.95 eV. It stays above half of that from −1.93 to −0.78 eV, which reaches beyond those 1.5 eV. Within 1.5 eV of the Fermi level it is lowest (0.38) at −0.25 eV.", "The remaining notes are on the crystal's structure and ground state.", "The crystal lies 30 meV per atom above another structure of this formula, one from the Materials Project in space group P6_3/mmc.", "In its magnetic order, a distortion strains the crystal by up to 0.6%, which is averaged out in the structure that is given."]}, "run_times": {"this_property": ["Our DFT code, r²SCAN single point with density of states (8 atoms, 324 k-points, 1,936-point k-mesh for the density of states, spin-polarised): 16 s on 16 vCPUs (AMD EPYC)."]}}